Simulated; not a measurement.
{"formula": "Ca2MnN3", "space_group": "Cmce", "property": "band gap", "method": {"name": "HSE06, without phonons or spin–orbit coupling", "program": "dft", "known_error": "In our tests on 44 magnetic insulators of 3d metals, HSE06 missed the measured gap, mostly an edge of absorption, by 0.7 eV on average, and was usually too wide."}, "notes": ["Whether the gap is direct is judged in the zone of the magnetic cell, which is twice as large as the crystal's primitive cell and folds its bands.", "HSE06 can hold up moments and open a false gap in a compound that is really a metal, as many with one d electron or a mixed valence are.", "The remaining notes are on the crystal's structure and ground state.", "r²SCAN can choose the wrong magnetic order, or give one to a crystal that really has none."], "values": {"band_gap_eV": 1.76, "gap_type": "indirect, but nearly direct", "least_direct_gap_eV": 1.78}, "structure": {"cell": {"a": 5.404, "b": 10.38, "c": 11.543}, "sites": [["Ca", "8f", 0, 0.049, 0.1455], ["Ca", "8f", 0, 0.1388, 0.5764], ["Mn", "8f", 0, 0.2482, 0.3384], ["N", "8e", 0.25, 0.2964, 0.25], ["N", "8f", 0, 0.0833, 0.3643], ["N", "8f", 0, 0.1567, 0.9619]], "relaxed_in": "r²SCAN", "starting_structure": "a calculated one from the Materials Project"}, "ground_state": {"method": "r²SCAN", "program": "dft", "energy_above_hull_meV_per_atom": 0, "band_gap_eV": 0.54, "magnetic_order": "antiferromagnetic"}, "run_times": {"this_property": ["HSE06 single point with band energies (48 atoms, 12 k-points, bands at 5 k-points, spin-polarised): 55 s on 32 vCPUs (AMD EPYC)."]}}